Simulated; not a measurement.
{"material": "amorphous Si₈₉B₁₁ oxynitride with 72% N", "family": "silicate glasses and oxynitrides", "design": {"base": "Si", "second": "B", "second_percent": 11, "third": null, "third_percent": 0, "fourth": null, "fourth_percent": 0, "nitrogen": 72}, "nominal_atomic_percent": {"B": 4.53, "N": 42.37, "O": 16.48, "Si": 36.62}, "method": "One cell of this glass, which learned potentials quenched from the melt and DFT then relaxed. One cell's values scatter about the glass's. Springs kept the hot anions from pairing. So fast a quench leaves more disorder than a real glass has, and the composition may really crystallise or unmix. VASP then calculated the cells in r²SCAN+rVV10 at one k-point, without spin. A cell counts as relaxed if no force is over 0.15 eV/Å. A learned potential proposes how the ions follow a strain or a field, and directions in which it slides are pinned. That can leave one cell's modulus a fifth too high. The moduli are Voigt's averages, an upper bound. Neighbours are counted within 1.32 times the cation's usual distance to its three nearest anions, and their means are over the cations. The mean bond length averages each kind of bond's median. The formation energy is from the elements' crystals and molecules, whose runs had their own cutoff and k-meshes, with no correction. The electrons' responses are plain r²SCAN's. The spectrum is of independent electrons on a finer mesh, with the empty bands raised by HSE06's shift. Tauc's line is fitted where α is 30,000 to 200,000 per cm, and no gap is given where it ends well below the cells' lowest transitions. The index is at 633 nm, from ε∞ in a finite field, with that spectrum's dispersion.", "check_against_measurements": {"summary": "Against measurements on dense films and bulk glasses of oxides and oxynitrides, this method's mean error, and its root-mean-square error in a change, were: density 1% low and 5% (45 cases); Young's modulus 18% low and 21% (29 cases); index 1% high and 3% (34 cases); dielectric constant κ 3% low and 37% (76 cases); Tauc gap 13% low and 23% (31 cases, and 1 with no value). Over amorphous materials of all sorts, they were 1% high and 2% for 50 bond lengths, and 1% high and 13% for 53 coordination numbers. No formation energy or thermal conductivity was compared.", "properties": {"density": {"bar": "met", "least_change_taken_as_resolved": "12%"}, "Young's modulus": {"bar": "missed, with an error in a change of 21% (23% among films), against a bar of 11% and 64% for predicting no change", "least_change_taken_as_resolved": "26%"}, "refractive index": {"bar": "missed, with an error in a change of 4.1% among films, against a bar of 3.5% and 19% for predicting no change", "least_change_taken_as_resolved": "7%"}, "dielectric constant κ": {"bar": "missed, with an error in a change of 37% (45% among films), against a bar of 15% and 90% for predicting no change", "least_change_taken_as_resolved": "45%"}, "Tauc gap": {"bar": "missed, with an error in a change of 23%, against a bar of 9% and 39% for predicting no change", "least_change_taken_as_resolved": "26%"}, "mean bond length": {"bar": "missed, with an error in a change of 2.7% among films, against a bar of 2% and 22% for predicting no change", "least_change_taken_as_resolved": "4%"}, "mean coordination number": {"bar": "missed, with an error in a change of 13% (15% among films), against a bar of 10% and 69% for predicting no change", "least_change_taken_as_resolved": "17%"}}}, "atoms_in_the_cell": {"B": 5, "N": 43, "O": 17, "Si": 37}, "density_g_per_cm3": 2.88, "youngs_modulus_gpa": 198.02, "mean_coordination": 3.929, "mean_bond_length_angstrom": 1.695, "formation_energy_ev_per_atom": -1.462, "bulk_modulus_gpa": 137.246, "shear_modulus_gpa": 78.608, "failures": [], "structure_from_the_learned_potential": {"cubic_cell_side_angstrom": 10.418, "positions_angstrom": {"B": [[5.016, 0.856, 6.878], [5.505, 7.852, 8.647], [9.542, 9.985, 6.136], [3.336, 2.341, 6.453], [5.427, 5.034, 4.01]], "N": [[5.735, 6.469, 0.774], [7.069, 2.577, 4.586], [8.918, 0.899, 6.075], [6.006, 6.344, 8.536], [4.356, 0.403, 8.161], [8.298, 7.509, 4.037], [6.743, 5.157, 4.656], [10.287, 2.008, 8.546], [2.916, 2.49, 2.004], [4.503, 8.191, 7.536], [2.054, 9.305, 6.724], [2.393, 10.242, 2.668], [4.681, 3.822, 3.863], [0.408, 7.919, 0.668], [1.862, 3.338, 10.088], [8.263, 6.646, 1.445], [3.608, 7.993, 1.699], [4.799, 2.056, 6.181], [9.277, 8.99, 7.155], [0.642, 1.121, 0.979], [3.372, 5.127, 1.665], [8.705, 6.103, 7.034], [2.57, 8.905, 9.443], [0.186, 6.223, 2.857], [9.483, 4.781, 4.605], [5.049, 1.101, 3.186], [0.161, 3.432, 2.019], [7.353, 10.172, 4.167], [6.917, 8.436, 7.954], [8.041, 8.676, 10.283], [9.635, 9.618, 2.34], [0.333, 7.235, 8.508], [8.59, 1.974, 0.375], [2.713, 2.775, 7.593], [6.74, 8.843, 2.232], [8.081, 3.996, 2.308], [7.105, 4.331, 10.247], [10.136, 9.826, 9.662], [5.181, 6.374, 3.469], [1.858, 4.076, 3.925], [9.87, 5.304, 0.131], [4.05, 0.198, 0.622], [0.315, 7.113, 5.621]], "O": [[4.617, 9.087, 3.924], [8.886, 1.622, 3.184], [8.664, 3.358, 6.711], [0.526, 3.184, 5.929], [0.427, 4.559, 7.95], [2.73, 1.91, 5.257], [5.183, 8.511, 9.894], [5.782, 10.315, 6.209], [2.043, 5.847, 9.749], [4.401, 4.515, 9.72], [7.347, 2.578, 8.309], [6.367, 7.456, 5.805], [2.159, 8.103, 4.176], [5.778, 1.963, 10.212], [10.402, 9.623, 5.083], [0.759, 1.425, 3.772], [8.162, 0.496, 8.553]], "Si": [[5.356, 2.33, 4.505], [8.236, 5.025, 0.886], [9.867, 7.387, 7.07], [3.767, 8.919, 0.257], [9.731, 6.589, 4.321], [8.692, 1.884, 7.552], [5.805, 8.787, 6.67], [8.34, 9.325, 8.643], [9.832, 4.348, 6.403], [1.319, 2.971, 8.41], [6.997, 7.718, 0.921], [8.107, 1.225, 4.596], [4.699, 0.942, 9.682], [9.96, 1.121, 9.973], [1.396, 2.576, 4.725], [0.486, 5.681, 9.226], [3.627, 0.966, 2.163], [7.213, 6.726, 7.434], [9.042, 2.617, 1.922], [10.031, 6.587, 1.295], [9.527, 9.06, 0.682], [1.283, 8.602, 5.469], [5.87, 9.975, 3.306], [0.696, 0.308, 2.561], [5.786, 5.348, 9.879], [3.164, 8.813, 3.165], [3.246, 3.922, 2.904], [7.835, 4.049, 4.042], [4.45, 6.493, 1.899], [0.923, 8.492, 9.535], [1.409, 2.624, 1.141], [2.949, 4.665, 10.408], [0.39, 4.58, 3.249], [7.244, 2.66, 9.882], [8.222, 9.053, 3.207], [6.709, 6.815, 4.284], [3.219, 9.268, 7.849]]}}, "structure_relaxed_by_dft": {"cubic_cell_side_angstrom": 10.43, "positions_angstrom": {"B": [[5.04, 0.871, 6.926], [5.511, 7.847, 8.651], [9.566, 10.0, 6.134], [3.354, 2.353, 6.477], [5.421, 5.054, 4.002]], "N": [[5.722, 6.456, 0.791], [7.077, 2.603, 4.6], [8.939, 0.898, 6.077], [6.012, 6.306, 8.602], [4.326, 0.409, 8.182], [8.328, 7.513, 4.008], [6.743, 5.231, 4.641], [10.288, 2.001, 8.564], [2.913, 2.484, 2.01], [4.547, 8.2, 7.555], [2.08, 9.288, 6.715], [2.369, 10.249, 2.641], [4.685, 3.829, 3.869], [0.399, 7.935, 0.663], [1.848, 3.326, 10.103], [8.27, 6.663, 1.405], [3.577, 7.981, 1.667], [4.812, 2.066, 6.211], [9.32, 9.005, 7.163], [0.635, 1.117, 0.975], [3.339, 5.111, 1.658], [8.772, 6.08, 7.096], [2.581, 8.91, 9.443], [0.181, 6.217, 2.856], [9.494, 4.805, 4.634], [5.054, 1.119, 3.198], [0.157, 3.434, 2.027], [7.362, 10.225, 4.142], [6.972, 8.367, 7.923], [8.017, 8.696, 10.284], [9.629, 9.644, 2.323], [0.343, 7.236, 8.528], [8.593, 1.967, 0.395], [2.723, 2.782, 7.617], [6.731, 8.819, 2.267], [8.089, 4.016, 2.336], [7.115, 4.322, 10.282], [10.119, 9.833, 9.659], [5.135, 6.362, 3.433], [1.861, 4.075, 3.935], [9.888, 5.302, 0.128], [4.067, 0.182, 0.637], [0.32, 7.122, 5.622]], "O": [[4.566, 9.137, 3.847], [8.921, 1.644, 3.208], [8.676, 3.354, 6.728], [0.525, 3.173, 5.932], [0.439, 4.553, 7.952], [2.75, 1.916, 5.276], [5.211, 8.506, 9.911], [5.825, 10.341, 6.301], [2.063, 5.835, 9.744], [4.401, 4.476, 9.751], [7.365, 2.586, 8.336], [6.215, 7.795, 5.447], [2.14, 8.099, 4.144], [5.789, 1.956, 10.233], [10.423, 9.629, 5.07], [0.778, 1.43, 3.774], [8.125, 0.485, 8.525]], "Si": [[5.357, 2.342, 4.524], [8.247, 5.027, 0.904], [9.917, 7.406, 7.079], [3.778, 8.921, 0.248], [9.745, 6.606, 4.317], [8.698, 1.874, 7.564], [5.84, 8.771, 6.638], [8.378, 9.34, 8.647], [9.854, 4.333, 6.413], [1.32, 2.956, 8.418], [6.974, 7.726, 0.923], [8.118, 1.251, 4.608], [4.693, 0.944, 9.705], [9.966, 1.128, 10.003], [1.414, 2.573, 4.735], [0.498, 5.676, 9.238], [3.627, 0.96, 2.176], [7.364, 6.651, 7.729], [9.042, 2.632, 1.941], [10.055, 6.59, 1.291], [9.514, 9.061, 0.679], [1.297, 8.604, 5.455], [5.867, 9.996, 3.315], [0.681, 0.313, 2.56], [5.774, 5.311, 9.947], [3.13, 8.817, 3.121], [3.249, 3.917, 2.913], [7.83, 4.092, 4.072], [4.409, 6.481, 1.89], [0.929, 8.505, 9.545], [1.404, 2.618, 1.153], [2.94, 4.64, 10.422], [0.4, 4.583, 3.256], [7.252, 2.65, 9.911], [8.232, 9.073, 3.225], [6.674, 6.891, 4.199], [3.245, 9.269, 7.85]]}}, "run_times": ["melt and quench on the learned potential PET-MAD-S 1.6 (with VASP's single points, to correct its pressure), 6 runs (100 to 104 atoms): 3,105 to 5,022 s each on 4 vCPUs (AMD EPYC).", "r²SCAN+rVV10 relaxation in VASP, 6 runs (100 to 104 atoms): 158 to 991 s each on 16 vCPUs (AMD EPYC, Intel Xeon).", "r²SCAN response to a field in VASP, 4 runs (100 to 104 atoms): 593 to 743 s each on 16 vCPUs (AMD EPYC, Intel Xeon).", "r²SCAN+rVV10 force constants in VASP, 4 runs (100 to 104 atoms): 386 to 698 s each on 16 vCPUs (AMD EPYC, Intel Xeon).", "r²SCAN+rVV10 elastic constants in VASP, 6 runs (100 to 104 atoms): 490 to 3,667 s each on 16 vCPUs (AMD EPYC, Intel Xeon).", "HSE06 levels in VASP, 4 runs (100 to 104 atoms): 64 to 141 s each on 16 vCPUs (AMD EPYC, Intel Xeon).", "r²SCAN optical spectrum in VASP, 4 runs (100 to 104 atoms): 410 to 763 s each on 16 vCPUs (AMD EPYC)."]}